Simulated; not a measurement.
{"material": "amorphous N₅₀Si₅₀ at 3.029 g/cm³", "nominal_atomic_percent": {"N": 50.0, "Si": 50.0}, "how_its_cells_were_made": "Learned potentials (NEPs) cooled 6 melts of about 100 atoms (starting temperature 3900 to 4400 K) at 7.4 to 490 K/ps, at the stated density. Of several coolings of each, the amorphous one of lowest energy was annealed by the learned potential PET-MAD. The amorphous ones were 5 from NEP89 and 1 from the NEP fitted to PBEsol. VASP, in r²SCAN+rVV10 without spin, then relaxed each glass's atoms at 0 K. Springs hindered gas molecules from forming while it was hot. The density is an input. So fast a quench leaves far more dangling bonds than a real film has, and the composition may really crystallise or unmix.", "cell": "Number 1 of 6. One cell's values scatter about the glass's.", "atoms_in_the_cell": {"N": 50, "Si": 50}, "structure": {"method": "A learned potential's quench, last relaxed in r²SCAN+rVV10 by our DFT code.", "cubic_cell_side_angstrom": 10.488, "positions_angstrom": {"N": [[4.68, 3.27, 7.72], [5.97, 6.16, 1.48], [7.53, 7.34, 8.11], [7.81, 3.79, 1.06], [5.4, 0.91, 3.27], [6.22, 2.25, 9.8], [6.26, 10.07, 8.39], [2.75, 6.38, 8.16], [0.82, 0.53, 8.48], [10.3, 5.87, 7.94], [1.87, 3.39, 1.8], [2.11, 5.79, 3.09], [10.17, 9.9, 0.6], [4.82, 7.92, 9.44], [3.39, 8.04, 1.81], [8.52, 0.48, 9.54], [0.95, 3.53, 4.42], [5.18, 5.16, 9.51], [4.62, 10.31, 0.78], [8.54, 7.38, 2.18], [7.28, 8.61, 0.12], [2.19, 2.5, 6.96], [0.73, 7.28, 1.03], [0.25, 2.05, 0.21], [6.09, 8.68, 2.69], [3.37, 4.48, 5.42], [7.43, 1.93, 7.41], [8.85, 3.79, 5.89], [6.17, 3.67, 5.63], [10.16, 8.32, 8.94], [2.24, 9.16, 10.02], [1.41, 4.49, 9.8], [10.38, 1.45, 5.81], [10.07, 2.8, 8.2], [8.9, 6.16, 10.33], [7.64, 4.25, 8.62], [6.18, 7.98, 5.69], [3.61, 0.5, 8.28], [10.01, 5.02, 2.28], [7.43, 4.99, 3.61], [5.14, 0.89, 6.06], [3.33, 1.92, 4.21], [4.64, 4.2, 3.0], [4.06, 9.28, 4.46], [7.57, 0.34, 1.64], [1.85, 8.93, 7.24], [9.03, 2.67, 3.36], [4.72, 6.55, 3.86], [3.25, 2.53, 9.97], [5.24, 5.93, 7.08]], "Si": [[4.47, 8.15, 3.19], [4.33, 0.55, 4.55], [8.54, 4.11, 2.57], [7.75, 0.34, 4.86], [3.41, 2.24, 8.25], [3.61, 1.34, 0.8], [2.23, 10.01, 8.48], [1.43, 1.72, 1.47], [6.24, 2.93, 0.95], [4.94, 4.88, 0.69], [9.92, 2.86, 4.87], [1.05, 4.43, 2.91], [0.57, 8.86, 3.88], [0.66, 1.8, 7.31], [6.99, 7.56, 1.49], [4.88, 10.27, 7.35], [7.11, 8.75, 4.46], [1.32, 5.66, 8.62], [1.84, 7.39, 2.41], [4.48, 8.43, 5.97], [4.79, 4.37, 6.4], [4.46, 6.37, 8.59], [8.64, 0.99, 2.92], [8.55, 3.25, 7.52], [5.92, 10.39, 2.01], [9.71, 6.46, 1.34], [0.15, 0.02, 2.35], [2.73, 3.97, 0.37], [10.19, 0.76, 9.76], [9.86, 10.25, 5.61], [9.13, 6.92, 8.79], [2.44, 3.0, 5.25], [10.47, 3.46, 9.77], [6.78, 6.64, 6.64], [0.12, 6.48, 6.09], [8.5, 4.49, 10.13], [6.49, 8.48, 9.07], [9.04, 7.63, 3.91], [3.56, 5.29, 3.9], [5.87, 5.45, 3.04], [3.8, 8.81, 0.25], [7.08, 1.06, 8.83], [8.34, 9.94, 0.4], [0.64, 8.57, 10.36], [5.93, 3.72, 8.87], [0.11, 8.68, 7.17], [6.52, 1.95, 5.94], [2.44, 7.4, 6.63], [4.59, 2.41, 2.7], [7.51, 4.74, 5.34]]}}, "density": {"method": "It's an input.", "g_per_cm3": 3.03}, "pressure": {"method": "The static pressure at that density, in r²SCAN+rVV10 by our DFT code.", "known_error": "It was within 1.5 GPa of VASP's in 19 films. It depends on the quench, and isn't a prediction of a deposited film's stress.", "gpa": -0.6}, "thermal_conductivity": {"method": "Calculated by the harmonic theory of Allen and Feldman, in r²SCAN+rVV10 without spin, by our plane-wave PAW DFT code. That relaxed the cell's atoms again at its volume, to 0.003 eV/Å, and found its force constants by perturbation theory, at 500 eV and the k-point (¼, ¼, ¼). They were interpolated to 4×4×4 wavevectors, with the long-ranged forces of the Born charges. A mode's diffusivity sums its couplings to the others by the heat flux, and we gave that sum's delta function a Gaussian's standard deviation of 1.7 meV, which is four spacings of the lower half of the modes. The modes have Bose–Einstein statistics, and the structure is frozen at every temperature. Anharmonicity, the long free paths of sound waves, any electrons' heat and a film's interfaces are left out.", "known_error": "It failed its check, and can read far too low. For 17 films of silicon nitride, silicon and carbon at room temperature, it gave a median 0.7 of the measured value, and 0.4 to 1.0 for eight in ten. It told them apart no better than one constant does. Hydrogenated silicon came out at a third of the measured value, and a bulk diamond-like carbon at under a tenth. Three carbon films read 0.8 to 1.5 at room temperature, and 0.4 to 0.9 at 100 K.", "cautions": ["Some of these results are doubtful; see the notes after them."], "at_300_k_w_per_m_k": 1.3, "along_x_y_and_z_at_300_k_w_per_m_k": [1.41, 1.24, 1.26], "by_temperature_w_per_m_k": {"100 K": 0.488, "150 K": 0.788, "200 K": 1.01, "250 K": 1.18, "300 K": 1.3, "400 K": 1.46, "500 K": 1.55, "600 K": 1.61}, "notes_on_the_results": {"cautions": ["In this cell, halving or doubling the Gaussian changes the value at 100 K by 19%."]}}, "dielectric_response": {"method": "Perturbation theory in r²SCAN+rVV10 by our DFT code, on a shifted 2×2×2 mesh, with the ions' part from the harmonic modes at Γ. One soft mode can dominate that part in a cell.", "known_error": "These weren't checked against measurements, and defect levels in a quenched cell's gap can inflate them. In 16 cells the electronic constant was a median 7% above that of a method in VASP, and the static one 11%.", "electronic_dielectric_constant": 6.36, "static_dielectric_constant": 11.5, "mean_born_charges_e": {"N": -2.79, "Si": 2.79}}, "run_times": ["r²SCAN+rVV10 relaxation, perturbation theory with a field and Allen–Feldman sums in our DFT code (100 atoms): 656 s on 16 vCPUs (AMD EPYC)."]}